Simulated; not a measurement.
{"material": "amorphous Sn₃₈In₃₅Ga₂₇ oxide", "nominal_atomic_percent": {"Ga": 10.04, "In": 13.01, "O": 62.83, "Sn": 14.13}, "how_its_cells_were_made": "The learned potential PET-MAD-S 1.6 cooled 6 melts of about 100 atoms (starting temperature 3600 to 4100 K) at 79 to 91 K/ps, with its pressure corrected to DFT's, to 45% of their starting temperature, and then to 300 K in a few ps. VASP, in r²SCAN+rVV10 without spin, then relaxed each glass's atoms and volume at 0 K. Springs kept the hot anions from pairing. So fast a quench leaves more disorder than a real glass has, and the composition may really crystallise or unmix.", "cell": "Number 4 of 6. One cell's values scatter about the glass's.", "atoms_in_the_cell": {"Ga": 10, "In": 14, "O": 64, "Sn": 14}, "structure": {"method": "A learned potential's quench, last relaxed in r²SCAN+rVV10 by our DFT code.", "cubic_cell_side_angstrom": 10.95, "positions_angstrom": {"Ga": [[7.06, 4.52, 10.81], [2.96, 3.32, 6.36], [5.24, 9.09, 4.44], [7.83, 7.91, 3.88], [0.92, 6.76, 10.26], [9.66, 1.49, 9.09], [10.75, 0.9, 1.2], [5.08, 8.41, 7.01], [8.94, 10.39, 5.58], [10.19, 9.52, 3.32]], "In": [[3.45, 8.98, 9.65], [1.2, 6.33, 7.07], [1.69, 3.68, 9.1], [2.99, 1.28, 0.1], [6.95, 6.02, 6.49], [3.65, 0.27, 7.36], [5.78, 2.91, 8.51], [1.64, 9.16, 1.18], [0.67, 0.99, 6.31], [8.56, 4.62, 3.06], [10.31, 9.01, 8.38], [5.76, 6.36, 2.04], [3.33, 4.18, 1.53], [8.69, 2.96, 6.11]], "O": [[8.91, 8.78, 10.05], [1.18, 9.47, 3.2], [9.92, 10.21, 1.63], [6.68, 2.67, 10.37], [5.48, 10.02, 6.04], [6.21, 9.0, 8.4], [6.65, 7.79, 5.37], [4.97, 6.57, 7.03], [2.78, 2.18, 2.24], [3.81, 3.9, 7.99], [1.38, 0.22, 0.77], [10.39, 4.87, 4.14], [2.37, 6.16, 8.9], [4.84, 7.33, 9.87], [9.9, 5.37, 1.63], [1.41, 7.01, 4.38], [3.69, 8.04, 4.84], [6.04, 8.51, 2.83], [2.1, 2.04, 7.46], [5.52, 0.99, 7.93], [5.4, 2.14, 3.24], [0.85, 4.95, 10.68], [9.75, 7.69, 3.43], [10.78, 2.58, 2.03], [8.85, 5.16, 6.36], [1.35, 8.59, 10.0], [7.18, 0.35, 1.67], [8.63, 9.35, 7.05], [0.35, 4.51, 7.65], [10.71, 10.36, 5.07], [8.05, 3.48, 1.38], [7.72, 3.2, 4.27], [4.87, 0.93, 0.81], [8.87, 4.69, 10.13], [9.37, 1.19, 0.05], [5.98, 4.86, 9.26], [7.96, 0.88, 6.17], [0.82, 8.33, 6.7], [3.73, 6.27, 2.24], [8.04, 0.34, 9.19], [10.63, 6.86, 8.74], [1.8, 4.76, 2.96], [3.14, 3.31, 10.59], [3.45, 9.05, 7.55], [9.0, 2.96, 8.13], [7.34, 6.2, 3.37], [4.35, 2.17, 5.63], [8.35, 9.71, 3.98], [5.49, 4.22, 1.35], [7.05, 6.37, 0.4], [0.14, 2.53, 10.01], [6.49, 3.8, 6.64], [4.39, 10.47, 3.38], [3.19, 0.1, 9.38], [10.67, 0.22, 8.06], [3.71, 9.26, 0.81], [6.6, 9.27, 0.17], [7.83, 6.59, 8.36], [4.93, 5.01, 4.33], [2.5, 5.08, 5.86], [2.07, 2.46, 4.78], [0.96, 7.22, 1.23], [2.51, 10.87, 5.49], [10.43, 2.26, 5.15]], "Sn": [[4.31, 5.76, 8.74], [9.43, 5.17, 8.29], [5.82, 3.31, 4.81], [5.39, 10.08, 1.57], [7.04, 10.66, 7.59], [3.57, 1.3, 3.86], [6.36, 2.22, 1.37], [1.79, 8.98, 5.06], [10.21, 3.84, 0.39], [0.22, 6.34, 2.86], [3.22, 6.05, 4.22], [7.02, 7.72, 9.82], [8.29, 10.44, 0.14], [0.59, 3.28, 3.78]]}}, "density": {"method": "The volume that VASP's r²SCAN+rVV10 gave after the learned potential's quench.", "known_error": "It was 4% from the measured density (root mean square) in 45 oxide glasses and dense films.", "g_per_cm3": 6.31}, "thermal_conductivity": {"method": "Calculated by the harmonic theory of Allen and Feldman, in r²SCAN+rVV10 without spin, by our plane-wave PAW DFT code. That relaxed the cell's atoms again at its volume, to 0.003 eV/Å, and found its force constants by perturbation theory, at 500 eV and Γ. They were interpolated to 4×4×4 wavevectors, with the long-ranged forces of the Born charges. A mode's diffusivity sums its couplings to the others by the heat flux, and we gave that sum's delta function a Gaussian's standard deviation of 1 meV, which is four spacings of the lower half of the modes. The modes have Bose–Einstein statistics, and the structure is frozen at every temperature. Anharmonicity, the long free paths of sound waves, any electrons' heat and a film's interfaces are left out.", "known_error": "It usually reads low, and it failed its check on films. For about 55 bulk oxide glasses at room temperature, it gave a median 0.8 of the measured value, and 0.65 to 1.1 for eight in ten. About a quarter of those were measured as diffusivities, which we multiplied by our own heat capacities. For 19 oxide and nitride films the median was 0.8 too, but that range was 0.5 to 1.6, and it predicted the changes between one laboratory's films no better than assuming none. In–Zn and In–Ga–Zn oxides read 0.45 to 0.75, and no oxide of Hf or Zr could be checked. Other temperatures are nearly unchecked, and the cold values can be much lower still, as Si₃N₄'s was at 100 K.", "at_300_k_w_per_m_k": 0.792, "along_x_y_and_z_at_300_k_w_per_m_k": [0.757, 0.854, 0.766], "by_temperature_w_per_m_k": {"100 K": 0.427, "150 K": 0.568, "200 K": 0.669, "250 K": 0.741, "300 K": 0.792, "400 K": 0.855, "500 K": 0.89, "600 K": 0.91}}, "dielectric_response": {"method": "Perturbation theory in r²SCAN+rVV10 by our DFT code, on a shifted 2×2×2 mesh, with the ions' part from the harmonic modes at Γ. One soft mode can dominate that part in a cell.", "known_error": "These weren't themselves checked against measurements. In 356 oxide cells both constants were a median 2% above those of a method in VASP, whose static constant erred by about 25% against measured oxides. That one was 1.6 to 1.8 times too high for five of nine films with much La or Zr, and only 0.4 to 0.6 of the four highest measured constants, those of Nb₂O₅, SrTa₂O₆, LaLuO₃ and a bismuth borate.", "electronic_dielectric_constant": 4.17, "static_dielectric_constant": 13.7, "mean_born_charges_e": {"Ga": 2.99, "In": 3.27, "O": -2.07, "Sn": 4.06}}, "run_times": ["r²SCAN+rVV10 relaxation, perturbation theory with a field and Allen–Feldman sums in our DFT code (102 atoms): 663 s on 16 vCPUs (AMD EPYC)."]}